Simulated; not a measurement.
{"material": "amorphous Mo₅₂Zr₃₆Co₁₂", "nominal_atomic_percent": {"Co": 12.0, "Mo": 52.0, "Zr": 36.0}, "how_its_cells_were_made": "The learned potential PET-OMat-S 1.0 cooled 6 melts of about 100 atoms (starting temperature 2000 to 2300 K) at 16 to 18 K/ps, with its pressure corrected to DFT's, to 45% of their starting temperature, and then to 300 K in a few ps. VASP, in r²SCAN at one k-point, with collinear spin from a ferromagnetic start, then relaxed each glass's atoms and volume at 0 K. So fast a quench leaves more disorder than a real glass has, and the composition may really crystallise or unmix.", "cell": "Number 5 of 6. One cell's values scatter about the glass's.", "atoms_in_the_cell": {"Co": 12, "Mo": 52, "Zr": 36}, "structure": {"method": "A learned potential's quench, relaxed in r²SCAN by VASP.", "cubic_cell_side_angstrom": 12.11, "positions_angstrom": {"Co": [[3.98, 5.41, 11.09], [1.06, 2.76, 4.89], [8.45, 2.2, 7.2], [2.31, 8.56, 0.27], [7.42, 1.25, 3.32], [9.76, 0.41, 10.23], [9.8, 4.59, 4.25], [1.65, 7.15, 4.55], [3.45, 0.48, 0.14], [11.37, 10.36, 10.38], [7.52, 8.61, 9.66], [7.32, 6.02, 6.7]], "Mo": [[8.96, 7.16, 11.48], [3.74, 4.75, 1.51], [9.06, 10.6, 8.65], [11.75, 3.3, 2.89], [2.38, 11.75, 7.86], [10.57, 10.29, 2.29], [9.21, 4.54, 6.63], [1.15, 1.33, 0.35], [2.61, 0.76, 5.31], [7.54, 0.5, 9.01], [4.6, 6.37, 3.47], [3.4, 7.5, 6.04], [7.63, 10.91, 1.61], [6.53, 11.13, 11.0], [5.51, 7.68, 7.64], [5.46, 1.62, 10.51], [3.8, 3.17, 5.52], [0.08, 10.31, 8.13], [8.11, 8.57, 6.96], [3.39, 11.66, 3.18], [8.47, 4.54, 11.48], [8.48, 9.15, 4.24], [6.01, 3.69, 11.83], [10.06, 1.17, 1.98], [5.36, 3.93, 3.27], [2.48, 4.78, 3.99], [6.3, 8.46, 2.55], [10.02, 7.01, 6.11], [10.08, 0.44, 7.39], [10.34, 8.43, 8.68], [2.73, 9.24, 8.05], [4.27, 7.32, 0.76], [1.72, 5.99, 11.52], [6.0, 8.36, 5.18], [1.95, 5.01, 6.6], [4.99, 5.43, 6.09], [6.06, 10.9, 3.49], [11.24, 11.89, 0.22], [4.45, 11.37, 9.46], [9.08, 11.64, 3.74], [2.88, 1.41, 9.91], [0.47, 7.87, 6.83], [1.11, 4.1, 1.0], [2.12, 2.33, 7.47], [6.71, 8.54, 12.04], [8.83, 8.24, 1.74], [0.26, 0.47, 6.36], [5.12, 1.09, 4.41], [11.92, 5.45, 5.09], [11.12, 5.8, 11.16], [6.24, 10.13, 8.13], [3.37, 3.03, 11.8]], "Zr": [[9.87, 2.05, 4.81], [4.17, 3.9, 8.74], [3.58, 8.87, 3.35], [0.16, 0.36, 3.4], [6.13, 6.2, 10.23], [0.87, 8.16, 9.99], [11.51, 8.45, 0.38], [2.73, 2.19, 2.66], [8.73, 6.25, 8.86], [5.04, 1.23, 7.39], [10.5, 10.11, 5.9], [6.92, 3.21, 5.43], [4.4, 8.7, 10.31], [1.44, 6.74, 2.12], [11.71, 5.81, 8.32], [9.9, 3.1, 9.4], [2.93, 6.51, 8.72], [10.32, 5.68, 1.82], [6.79, 5.89, 1.28], [1.19, 3.78, 9.89], [4.42, 10.54, 6.03], [7.78, 6.25, 4.23], [1.42, 10.35, 1.7], [8.29, 3.36, 2.31], [9.14, 10.15, 11.49], [1.45, 9.99, 5.29], [0.06, 0.89, 9.5], [7.05, 3.51, 8.83], [7.49, 11.7, 6.03], [11.29, 8.04, 3.75], [8.16, 1.47, 11.82], [1.87, 10.83, 10.81], [10.89, 2.95, 0.03], [11.59, 3.14, 6.98], [5.58, 1.3, 1.48], [4.56, 10.42, 0.82]]}}, "density": {"method": "The volume that VASP's r²SCAN gave after the learned potential's quench.", "known_error": "Against 31 measured amorphous metals it was 3% high on average, and its root-mean-square error in a change was 9%.", "g_per_cm3": 8.4}}